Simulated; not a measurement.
{"material": "amorphous Sb₂₄Ge₁₄Te₆₂", "family": "selector and phase-change alloys", "design": {"base": "Te", "second": "Sb", "second_percent": 24, "third": "Ge", "third_percent": 14, "fourth": null, "fourth_percent": 0}, "nominal_atomic_percent": {"Ge": 14.0, "Sb": 24.0, "Te": 62.0}, "method": "One cell of this glass, which learned potentials quenched from the melt and DFT then relaxed. One cell's values scatter about the glass's. The melts were cooled under a load, which was chosen to bring six trial glasses near their measured densities. So fast a quench leaves more disorder than a real glass has, and the composition may really crystallise or unmix. VASP then calculated the cells in r²SCAN+rVV10 at one k-point, without spin. A cell counts as relaxed if no force is over 0.15 eV/Å. A learned potential proposes how the ions follow a strain or a field, and directions in which it slides are pinned. That can leave one cell's modulus a fifth too high. The moduli are Voigt's averages, an upper bound. Neighbours are counted within 0.4 Å of the sum of their covalent radii but not across four-membered rings, and their means are over the atoms. The mean bond length averages each kind of bond's median. The formation energy is from the elements' crystals and molecules, whose runs had their own cutoff and k-meshes, with no correction. The electrons' responses are plain r²SCAN's. The spectrum is of independent electrons on a finer mesh, with the empty bands raised by HSE06's shift. Tauc's line is fitted where α is 100,000 to 400,000 per cm. The index is at 1550 nm, from that spectrum alone. The index leaves out the defects' absorption, below the Tauc gap or under 0.25 eV in r²SCAN. A nearly gapless cell's index can be a fifth from the others'.", "check_against_measurements": {"summary": "Against measurements on chalcogenide films and glasses, this method's mean error, and its root-mean-square error in a change, were: density 3% low and 4% (32 cases, and 1 with no value); Young's modulus 14% low and 20% (32 cases); index 7% high and 11% (18 cases); dielectric constant κ 4% high and 24% (8 cases, and 2 with no value); Tauc gap 22% low and 29% (27 cases). Over amorphous materials of all sorts, they were 1% high and 2% for 50 bond lengths, and 1% high and 13% for 53 coordination numbers. Between like materials the Tauc gap did no better than predicting no change. There were too few cases to judge dielectric constant κ. No formation energy or thermal conductivity was compared.", "properties": {"density": {"bar": "met", "least_change_taken_as_resolved": "10%"}, "Young's modulus": {"bar": "missed, with an error in a change of 20%, against a bar of 13% and 44% for predicting no change", "least_change_taken_as_resolved": "22%"}, "refractive index": {"bar": "missed, with an error in a change of 11%, against a bar of 3.5% and 22% for predicting no change", "least_change_taken_as_resolved": "13%"}, "mean bond length": {"bar": "missed, with an error in a change of 2.7% among films, against a bar of 2% and 22% for predicting no change", "least_change_taken_as_resolved": "4%"}, "mean coordination number": {"bar": "missed, with an error in a change of 13% (15% among films), against a bar of 10% and 69% for predicting no change", "least_change_taken_as_resolved": "17%"}}, "failed": {"Tauc gap, between like materials": "an error in a change of 29%, against a bar of 9% and 24% for predicting no change"}}, "atoms_in_the_cell": {"Ge": 14, "Sb": 24, "Te": 62}, "density_g_per_cm3": 5.602, "youngs_modulus_gpa": 19.515, "mean_coordination": 2.6, "mean_bond_length_angstrom": 2.791, "formation_energy_ev_per_atom": 0.022, "refractive_index": 4.396, "tauc_gap_ev": 0.788, "bulk_modulus_gpa": 16.111, "shear_modulus_gpa": 7.517, "hse06_gap_between_levels_at_gamma_ev": 0.878, "failures": ["It gave no response to a field. Its Born charges missed their sum rule by over 0.1 e an atom, as a stalled run's can, and it is left out."], "structure_from_the_learned_potential": {"cubic_cell_side_angstrom": 14.972, "positions_angstrom": {"Ge": [[7.374, 13.397, 6.547], [5.69, 7.633, 13.158], [12.918, 5.464, 13.737], [5.066, 11.592, 12.577], [11.455, 2.852, 2.697], [6.148, 5.886, 1.182], [7.395, 3.92, 12.736], [1.568, 14.496, 9.084], [1.798, 0.835, 0.508], [8.887, 10.397, 7.171], [3.241, 7.075, 12.587], [11.043, 14.195, 7.504], [3.703, 9.051, 9.454], [10.865, 13.799, 1.544]], "Sb": [[2.894, 1.935, 3.962], [2.458, 3.228, 7.529], [8.878, 13.05, 10.581], [2.438, 12.402, 12.437], [14.635, 10.444, 2.895], [0.866, 6.633, 9.25], [13.598, 1.616, 6.164], [13.656, 11.526, 6.735], [7.122, 9.385, 3.698], [12.854, 12.664, 13.94], [6.936, 7.115, 7.977], [10.005, 6.406, 2.497], [11.267, 8.911, 14.341], [3.817, 12.682, 1.187], [4.339, 1.586, 10.679], [1.381, 3.92, 13.046], [11.134, 2.26, 11.284], [2.246, 9.27, 6.029], [12.892, 7.667, 10.446], [5.676, 1.187, 4.429], [8.203, 12.468, 14.51], [13.039, 5.481, 5.366], [3.397, 8.746, 1.901], [7.565, 2.083, 0.856]], "Te": [[3.092, 4.978, 10.962], [10.897, 6.75, 12.36], [3.383, 4.484, 5.181], [13.985, 1.866, 3.025], [5.406, 3.091, 14.144], [5.186, 2.494, 8.142], [10.641, 14.461, 13.945], [8.748, 0.49, 7.4], [3.127, 11.139, 8.06], [1.029, 11.844, 5.03], [7.144, 3.986, 2.89], [7.086, 11.846, 8.698], [5.878, 10.677, 14.907], [9.935, 11.335, 1.587], [2.865, 3.055, 1.384], [8.182, 3.864, 8.701], [9.063, 8.422, 9.401], [9.113, 10.839, 12.368], [13.449, 13.479, 1.695], [1.746, 11.075, 14.941], [14.454, 1.498, 14.435], [3.364, 6.912, 7.781], [8.739, 12.115, 4.807], [13.965, 9.073, 13.408], [1.553, 0.543, 6.582], [1.467, 1.778, 10.476], [14.423, 4.396, 7.583], [12.474, 13.959, 5.295], [12.869, 10.398, 11.167], [9.138, 4.797, 14.542], [5.215, 7.108, 3.469], [9.408, 8.017, 4.752], [11.168, 3.318, 5.41], [10.82, 4.453, 9.566], [8.21, 7.873, 0.881], [11.373, 3.191, 14.115], [14.73, 8.586, 7.292], [6.784, 5.982, 11.329], [14.934, 12.595, 9.744], [11.419, 7.876, 8.012], [11.006, 11.805, 8.589], [6.181, 14.788, 2.02], [4.022, 13.868, 9.797], [8.502, 5.485, 6.368], [14.449, 14.448, 12.363], [6.127, 9.375, 6.404], [14.009, 4.402, 11.5], [12.416, 7.626, 1.592], [5.883, 9.451, 11.062], [1.651, 6.401, 14.535], [4.906, 13.84, 5.861], [3.485, 14.794, 13.699], [8.34, 1.775, 11.585], [14.614, 4.564, 3.184], [4.167, 10.95, 3.528], [1.768, 14.231, 2.574], [12.653, 0.778, 8.81], [1.796, 8.914, 11.25], [12.431, 10.05, 4.572], [9.843, 0.686, 3.058], [6.496, 13.807, 12.185], [1.077, 7.917, 3.346]]}}, "structure_relaxed_by_dft": {"cubic_cell_side_angstrom": 15.202, "positions_angstrom": {"Ge": [[7.215, 13.456, 6.591], [5.988, 7.803, 13.439], [13.378, 5.984, 13.767], [5.277, 11.864, 12.853], [11.476, 2.742, 2.703], [5.875, 5.743, 1.622], [7.809, 4.18, 13.093], [1.48, 14.688, 8.985], [1.709, 0.545, 0.502], [9.022, 10.708, 7.543], [3.593, 6.946, 12.84], [11.002, 14.394, 7.461], [4.271, 8.865, 9.533], [10.865, 14.126, 1.836]], "Sb": [[2.956, 1.713, 3.847], [2.559, 3.167, 7.532], [8.912, 13.594, 10.556], [2.593, 12.396, 12.659], [15.186, 10.543, 2.918], [1.512, 6.399, 9.307], [13.623, 1.718, 6.316], [13.578, 11.502, 6.516], [7.264, 9.697, 3.949], [12.48, 13.055, 14.342], [7.07, 7.324, 8.205], [9.825, 6.485, 2.72], [11.087, 9.215, 14.626], [3.877, 12.731, 1.308], [4.173, 1.366, 10.835], [1.452, 3.998, 13.044], [11.529, 2.77, 11.334], [2.294, 9.175, 6.296], [13.418, 8.28, 10.624], [5.762, 1.023, 4.359], [8.309, 13.003, 14.679], [13.164, 5.607, 5.305], [3.716, 8.607, 2.134], [7.798, 2.13, 0.981]], "Te": [[3.595, 4.797, 11.248], [11.348, 7.288, 12.397], [3.386, 4.225, 5.058], [14.11, 1.985, 3.042], [5.806, 3.12, 14.37], [5.176, 2.289, 8.311], [10.545, 0.029, 14.668], [8.622, 0.348, 7.343], [2.986, 10.946, 8.426], [0.966, 11.792, 5.356], [7.241, 3.916, 3.104], [7.056, 12.061, 8.893], [6.156, 11.034, 15.189], [9.89, 11.651, 1.529], [2.87, 2.788, 1.26], [8.382, 3.898, 8.803], [9.257, 8.809, 9.626], [9.699, 11.679, 12.511], [13.439, 13.676, 1.806], [2.238, 10.854, 15.05], [14.655, 1.329, 14.609], [3.695, 6.665, 7.554], [8.615, 12.277, 4.784], [13.829, 9.94, 14.363], [1.426, 0.61, 6.563], [1.325, 1.641, 10.507], [14.616, 4.233, 7.302], [12.394, 13.854, 5.289], [13.874, 10.911, 11.74], [9.597, 5.192, 14.789], [5.334, 7.121, 3.948], [9.608, 8.324, 4.866], [11.27, 3.466, 5.359], [10.865, 4.898, 9.652], [7.894, 7.596, 0.924], [11.892, 3.687, 14.148], [15.126, 8.142, 7.497], [7.051, 6.166, 11.586], [14.771, 13.04, 9.08], [11.726, 8.454, 8.353], [11.06, 12.218, 8.901], [6.338, 15.003, 1.863], [3.862, 13.92, 9.832], [8.608, 5.665, 6.583], [14.363, 14.544, 12.729], [6.209, 9.578, 6.623], [14.44, 4.867, 11.478], [12.157, 7.476, 1.359], [6.15, 9.771, 11.491], [1.869, 6.273, 14.707], [4.797, 13.947, 5.754], [3.454, 14.823, 13.964], [8.808, 2.096, 11.848], [14.475, 4.718, 2.936], [4.148, 10.992, 3.644], [1.566, 14.124, 2.532], [12.34, 0.967, 8.813], [2.17, 8.569, 11.251], [12.787, 9.895, 4.177], [9.946, 0.622, 3.583], [6.519, 14.148, 12.308], [1.198, 7.978, 3.294]]}}, "run_times": ["melt and quench on a learned NEP in LAMMPS, and an anneal on PET-MAD-S 1.6, 6 runs (100 atoms): 1,025 to 1,395 s each on 4 vCPUs (AMD EPYC).", "r²SCAN+rVV10 relaxation in VASP, 6 runs (100 atoms): 603 to 2,245 s each on 16 vCPUs (AMD EPYC, Intel Xeon).", "r²SCAN response to a field in VASP, with no result, 3 runs: 82 to 120 s each on 16 vCPUs (AMD EPYC).", "r²SCAN+rVV10 elastic constants in VASP, 6 runs (100 atoms): 770 to 1,398 s each on 16 vCPUs (AMD EPYC).", "HSE06 levels in VASP, 4 runs (100 atoms): 154 to 294 s each on 16 vCPUs (AMD EPYC, Intel Xeon).", "r²SCAN optical spectrum in VASP, 4 runs (100 atoms): 485 to 834 s each on 16 vCPUs (AMD EPYC, Intel Xeon).", "r²SCAN response to a field in VASP (100 atoms): 6,684 s on 16 vCPUs (AMD EPYC)."]}